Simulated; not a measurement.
{"material": "amorphous Hf₀.₆Sc₀.₄O₁.₈ on GaN", "family": "amorphous insulators on GaN and silicon carbide", "design": {"channel": "GaN", "host": "Hf", "guest": "Sc", "share": 0.4, "nitrogen": 0}, "what": "one periodic stack of amorphous Hf₀.₆Sc₀.₄O₁.₈ and GaN(0001), with two interfaces", "formula": "Ga120Hf24Sc16H18N120O81", "method": "Quenched from the melt with the learned potential PET-MAD, and partly relaxed in r²SCAN with the channel's inner planes held. The barriers use this stack's line-up, HSE06 edges for the channel, and dielectric-dependent PBE0 edges for the vibrating glass. The channel is two mirrored halves, whose backs are capped with hydrogen and face each other across a gap.", "check_against_measurements": {"summary": "Barriers for holes were compared with 18 photoemission values from three groups, mostly of simple oxides on GaN. A change of insulator within one group's values was 0.63 eV off, against 1.03 eV for predicting no change, but among the metal oxides alone it was hardly better than predicting no change. Barriers for electrons failed the same check (1.6 eV off, no better than no change), and oxynitrides, the interface's own dipole and the other properties are unchecked.", "properties": {"barrier for holes": {"bar": "missed, with an error in a change of 0.63 eV, where 0.5 was allowed and predicting no change gives 1.03", "least_change_taken_as_resolved": "0.65 eV"}}, "failed": {"barrier for electrons": "an error in a change of 1.63 eV, against a bar of 0.50 and 1.60 for predicting no change"}}, "caveats": ["The hybrid's gaps of these glasses can miss those of real films by about 2 eV either way. Silica's is 9.9 eV against a measured 8.9 (Afanas'ev and Stesmans, 2000), and MgO's barriers on GaN are 2.3 eV for holes and 0.1 for electrons, against a measured 1.2 and 2.8 (Supardan and colleagues, 2019)."], "caution": "Some of these results are doubtful; see the notes after them.", "against_photoemission": "This very pair wasn't compared. In the check's HfO₂ on GaN, the barrier for holes is 0.31 eV above the median of 2 series of measurements (whose values span 1.3 eV). This design may miss by another amount.", "quench_ps": 13.8, "barriers_ev": {"electrons": 2.078, "holes": 0.845}, "r2scan_gap_at_one_k_point_ev": 2.113, "largest_force_left_ev_angstrom": 0.168, "structure_from_learned_potential": {"lattice_angstrom": [[9.567, 5.524, 0.0], [-9.567, 5.524, 0.0], [0.0, 0.0, 46.706]], "sites_fractional": [["Ga", 0.0008, 0.5018, 0.6024], ["Ga", 0.1706, 0.8325, 0.6011], ["Ga", 0.9976, 0.9996, 0.6009], ["Ga", 0.1753, 0.3375, 0.6004], ["Ga", 0.3349, 0.6666, 0.5987], ["Ga", 0.3293, 0.1617, 0.6014], ["Ga", 0.5034, 0.5002, 0.5986], ["Ga", 0.6658, 0.8365, 0.6002], ["Ga", 0.4997, 0.9996, 0.6012], ["Ga", 0.6616, 0.3283, 0.6016], ["Ga", 0.8356, 0.6662, 0.6016], ["Ga", 0.8375, 0.168, 0.6019], ["N", 0.1658, 0.6648, 0.5869], ["N", 0.3329, 0.9989, 0.5868], ["N", 0.1657, 0.166, 0.5876], ["N", 0.3377, 0.5018, 0.5857], ["N", 0.4995, 0.835, 0.5862], ["N", 0.496, 0.3285, 0.5868], ["N", 0.6713, 0.6704, 0.5873], ["N", 0.8347, 0.0023, 0.5865], ["N", 0.6692, 0.1658, 0.5883], ["N", 0.8313, 0.4961, 0.5881], ["N", 0.0026, 0.8337, 0.5882], ["N", 0.0044, 0.336, 0.5882], ["Ga", 0.1659, 0.6661, 0.5451], ["Ga", 0.3332, 0.9997, 0.5452], ["Ga", 0.1668, 0.1665, 0.5454], ["Ga", 0.3336, 0.5001, 0.5444], ["Ga", 0.5002, 0.834, 0.5448], ["Ga", 0.4992, 0.332, 0.5451], ["Ga", 0.6679, 0.6678, 0.5452], ["Ga", 0.8338, 0.0009, 0.5451], ["Ga", 0.6672, 0.1664, 0.5458], ["Ga", 0.833, 0.4991, 0.5458], ["Ga", 0.0003, 0.8333, 0.5457], ["Ga", 0.0005, 0.334, 0.5458], ["N", 0.0, 0.5, 0.5314], ["N", 0.1667, 0.8333, 0.5314], ["N", 0.0, 0.0, 0.5314], ["N", 0.1667, 0.3333, 0.5314], ["N", 0.3333, 0.6667, 0.5314], ["N", 0.3333, 0.1667, 0.5314], ["N", 0.5, 0.5, 0.5314], ["N", 0.6667, 0.8333, 0.5314], ["N", 0.5, 0.0, 0.5314], ["N", 0.6667, 0.3333, 0.5314], ["N", 0.8333, 0.6667, 0.5314], ["N", 0.8333, 0.1667, 0.5314], ["Ga", 0.0, 0.5, 0.4895], ["Ga", 0.1667, 0.8333, 0.4895], ["Ga", 0.0, 0.0, 0.4895], ["Ga", 0.1667, 0.3333, 0.4895], ["Ga", 0.3333, 0.6667, 0.4895], ["Ga", 0.3333, 0.1667, 0.4895], ["Ga", 0.5, 0.5, 0.4895], ["Ga", 0.6667, 0.8333, 0.4895], ["Ga", 0.5, 0.0, 0.4895], ["Ga", 0.6667, 0.3333, 0.4895], ["Ga", 0.8333, 0.6667, 0.4895], ["Ga", 0.8333, 0.1667, 0.4895], ["N", 0.1667, 0.6667, 0.4758], ["N", 0.3333, 1.0, 0.4758], ["N", 0.1667, 0.1667, 0.4758], ["N", 0.3333, 0.5, 0.4758], ["N", 0.5, 0.8333, 0.4758], ["N", 0.5, 0.3333, 0.4758], ["N", 0.6667, 0.6667, 0.4758], ["N", 0.8333, 1.0, 0.4758], ["N", 0.6667, 0.1667, 0.4758], ["N", 0.8333, 0.5, 0.4758], ["N", 0.0, 0.8333, 0.4758], ["N", 1.0, 0.3333, 0.4758], ["Ga", 0.1667, 0.6667, 0.4339], ["Ga", 0.3333, 1.0, 0.4339], ["Ga", 0.1667, 0.1667, 0.4339], ["Ga", 0.3333, 0.5, 0.4339], ["Ga", 0.5, 0.8333, 0.4339], ["Ga", 0.5, 0.3333, 0.4339], ["Ga", 0.6667, 0.6667, 0.4339], ["Ga", 0.8333, 1.0, 0.4339], ["Ga", 0.6667, 0.1667, 0.4339], ["Ga", 0.8333, 0.5, 0.4339], ["Ga", 0.0, 0.8333, 0.4339], ["Ga", 1.0, 0.3333, 0.4339], ["N", 0.0, 0.5, 0.4202], ["N", 0.1667, 0.8333, 0.4202], ["N", 0.0, 0.0, 0.4202], ["N", 0.1667, 0.3333, 0.4202], ["N", 0.3333, 0.6667, 0.4202], ["N", 0.3333, 0.1667, 0.4202], ["N", 0.5, 0.5, 0.4202], ["N", 0.6667, 0.8333, 0.4202], ["N", 0.5, 0.0, 0.4202], ["N", 0.6667, 0.3333, 0.4202], ["N", 0.8333, 0.6667, 0.4202], ["N", 0.8333, 0.1667, 0.4202], ["Ga", 0.0, 0.5, 0.3783], ["Ga", 0.1667, 0.8333, 0.3783], ["Ga", 0.0, 0.0, 0.3783], ["Ga", 0.1667, 0.3333, 0.3783], ["Ga", 0.3333, 0.6667, 0.3783], ["Ga", 0.3333, 0.1667, 0.3783], ["Ga", 0.5, 0.5, 0.3783], ["Ga", 0.6667, 0.8333, 0.3783], ["Ga", 0.5, 0.0, 0.3783], ["Ga", 0.6667, 0.3333, 0.3783], ["Ga", 0.8333, 0.6667, 0.3783], ["Ga", 0.8333, 0.1667, 0.3783], ["N", 0.1667, 0.6667, 0.3646], ["N", 0.3333, 1.0, 0.3646], ["N", 0.1667, 0.1667, 0.3646], ["N", 0.3333, 0.5, 0.3646], ["N", 0.5, 0.8333, 0.3646], ["N", 0.5, 0.3333, 0.3646], ["N", 0.6667, 0.6667, 0.3646], ["N", 0.8333, 1.0, 0.3646], ["N", 0.6667, 0.1667, 0.3646], ["N", 0.8333, 0.5, 0.3646], ["N", 0.0, 0.8333, 0.3646], ["N", 1.0, 0.3333, 0.3646], ["H", 0.3333, 1.0, 0.3428], ["H", 0.1667, 0.1667, 0.3428], ["H", 0.3333, 0.5, 0.3428], ["H", 0.5, 0.8333, 0.3428], ["H", 0.6667, 0.6667, 0.3428], ["H", 0.6667, 0.1667, 0.3428], ["H", 0.8333, 0.5, 0.3428], ["H", 0.0, 0.8333, 0.3428], ["H", 1.0, 0.3333, 0.3428], ["Ga", 0.9993, 0.4976, 0.0075], ["Ga", 0.1651, 0.8344, 0.9986], ["Ga", 0.9996, 0.0006, 0.0], ["Ga", 0.1692, 0.3366, 0.0008], ["Ga", 0.3335, 0.6658, 0.0014], ["Ga", 0.3308, 0.1633, 0.999], ["Ga", 0.5029, 0.4981, 0.001], ["Ga", 0.6653, 0.8315, 0.0018], ["Ga", 0.4977, 0.9959, 0.9988], ["Ga", 0.6636, 0.3282, 0.0001], ["Ga", 0.8338, 0.6696, 1.0], ["Ga", 0.8347, 0.1646, 0.9987], ["N", 0.1652, 0.6671, 0.0138], ["N", 0.332, 0.9974, 0.0135], ["N", 0.1664, 0.1669, 0.0133], ["N", 0.3369, 0.5011, 0.0144], ["N", 0.4996, 0.8339, 0.0144], ["N", 0.4977, 0.3287, 0.0139], ["N", 0.6679, 0.6654, 0.015], ["N", 0.8334, 0.999, 0.014], ["N", 0.6667, 0.1633, 0.0127], ["N", 0.8311, 0.4987, 0.013], ["N", 0.0005, 0.8336, 0.0135], ["N", 0.9991, 0.3317, 0.015], ["Ga", 0.1682, 0.6689, 0.0563], ["Ga", 0.3336, 0.0001, 0.0551], ["Ga", 0.167, 0.1663, 0.0553], ["Ga", 0.3342, 0.5003, 0.0558], ["Ga", 0.5005, 0.8344, 0.0559], ["Ga", 0.4989, 0.3323, 0.0555], ["Ga", 0.6667, 0.6666, 0.0561], ["Ga", 0.8337, 0.9999, 0.0556], ["Ga", 0.6666, 0.1656, 0.0549], ["Ga", 0.8311, 0.4999, 0.0561], ["Ga", 0.0005, 0.8337, 0.0553], ["Ga", 0.9997, 0.3311, 0.0567], ["N", 0.0, 0.5, 0.0693], ["N", 0.1667, 0.8333, 0.0693], ["N", 0.0, 0.0, 0.0693], ["N", 0.1667, 0.3333, 0.0693], ["N", 0.3333, 0.6667, 0.0693], ["N", 0.3333, 0.1667, 0.0693], ["N", 0.5, 0.5, 0.0693], ["N", 0.6667, 0.8333, 0.0693], ["N", 0.5, 0.0, 0.0693], ["N", 0.6667, 0.3333, 0.0693], ["N", 0.8333, 0.6667, 0.0693], ["N", 0.8333, 0.1667, 0.0693], ["Ga", 0.0, 0.5, 0.1112], ["Ga", 0.1667, 0.8333, 0.1112], ["Ga", 0.0, 0.0, 0.1112], ["Ga", 0.1667, 0.3333, 0.1112], ["Ga", 0.3333, 0.6667, 0.1112], ["Ga", 0.3333, 0.1667, 0.1112], ["Ga", 0.5, 0.5, 0.1112], ["Ga", 0.6667, 0.8333, 0.1112], ["Ga", 0.5, 0.0, 0.1112], ["Ga", 0.6667, 0.3333, 0.1112], ["Ga", 0.8333, 0.6667, 0.1112], ["Ga", 0.8333, 0.1667, 0.1112], ["N", 0.1667, 0.6667, 0.1249], ["N", 0.3333, 1.0, 0.1249], ["N", 0.1667, 0.1667, 0.1249], ["N", 0.3333, 0.5, 0.1249], ["N", 0.5, 0.8333, 0.1249], ["N", 0.5, 0.3333, 0.1249], ["N", 0.6667, 0.6667, 0.1249], ["N", 0.8333, 1.0, 0.1249], ["N", 0.6667, 0.1667, 0.1249], ["N", 0.8333, 0.5, 0.1249], ["N", 0.0, 0.8333, 0.1249], ["N", 1.0, 0.3333, 0.1249], ["Ga", 0.1667, 0.6667, 0.1668], ["Ga", 0.3333, 1.0, 0.1668], ["Ga", 0.1667, 0.1667, 0.1668], ["Ga", 0.3333, 0.5, 0.1668], ["Ga", 0.5, 0.8333, 0.1668], ["Ga", 0.5, 0.3333, 0.1668], ["Ga", 0.6667, 0.6667, 0.1668], ["Ga", 0.8333, 1.0, 0.1668], ["Ga", 0.6667, 0.1667, 0.1668], ["Ga", 0.8333, 0.5, 0.1668], ["Ga", 0.0, 0.8333, 0.1668], ["Ga", 1.0, 0.3333, 0.1668], ["N", 0.0, 0.5, 0.1805], ["N", 0.1667, 0.8333, 0.1805], ["N", 0.0, 0.0, 0.1805], ["N", 0.1667, 0.3333, 0.1805], ["N", 0.3333, 0.6667, 0.1805], ["N", 0.3333, 0.1667, 0.1805], ["N", 0.5, 0.5, 0.1805], ["N", 0.6667, 0.8333, 0.1805], ["N", 0.5, 0.0, 0.1805], ["N", 0.6667, 0.3333, 0.1805], ["N", 0.8333, 0.6667, 0.1805], ["N", 0.8333, 0.1667, 0.1805], ["Ga", 0.0, 0.5, 0.2224], ["Ga", 0.1667, 0.8333, 0.2224], ["Ga", 0.0, 0.0, 0.2224], ["Ga", 0.1667, 0.3333, 0.2224], ["Ga", 0.3333, 0.6667, 0.2224], ["Ga", 0.3333, 0.1667, 0.2224], ["Ga", 0.5, 0.5, 0.2224], ["Ga", 0.6667, 0.8333, 0.2224], ["Ga", 0.5, 0.0, 0.2224], ["Ga", 0.6667, 0.3333, 0.2224], ["Ga", 0.8333, 0.6667, 0.2224], ["Ga", 0.8333, 0.1667, 0.2224], ["N", 0.1667, 0.6667, 0.2361], ["N", 0.3333, 1.0, 0.2361], ["N", 0.1667, 0.1667, 0.2361], ["N", 0.3333, 0.5, 0.2361], ["N", 0.5, 0.8333, 0.2361], ["N", 0.5, 0.3333, 0.2361], ["N", 0.6667, 0.6667, 0.2361], ["N", 0.8333, 1.0, 0.2361], ["N", 0.6667, 0.1667, 0.2361], ["N", 0.8333, 0.5, 0.2361], ["N", 0.0, 0.8333, 0.2361], ["N", 1.0, 0.3333, 0.2361], ["H", 0.3333, 1.0, 0.258], ["H", 0.1667, 0.1667, 0.258], ["H", 0.3333, 0.5, 0.258], ["H", 0.5, 0.8333, 0.258], ["H", 0.6667, 0.6667, 0.258], ["H", 0.6667, 0.1667, 0.258], ["H", 0.8333, 0.5, 0.258], ["H", 0.0, 0.8333, 0.258], ["H", 1.0, 0.3333, 0.258], ["O", 0.6841, 0.669, 0.9154], ["Hf", 0.1685, 0.7317, 0.8267], ["O", 0.358, 0.7949, 0.8128], ["O", 0.9589, 0.9549, 0.8079], ["O", 0.9835, 0.0014, 0.6409], ["O", 0.5491, 0.4858, 0.8019], ["O", 0.0387, 0.1318, 0.8562], ["O", 0.8277, 0.6723, 0.9604], ["O", 0.5168, 0.3366, 0.9128], ["O", 0.9674, 0.885, 0.904], ["O", 0.9276, 0.3571, 0.6962], ["O", 0.5738, 0.181, 0.8442], ["Sc", 0.3842, 0.0371, 0.8604], ["Hf", 0.8208, 0.8475, 0.9371], ["Sc", 0.9394, 0.4374, 0.7763], ["O", 0.7073, 0.0314, 0.8031], ["O", 0.0176, 0.3678, 0.9086], ["O", 0.4813, 0.9932, 0.9589], ["Hf", 0.1427, 0.0809, 0.6716], ["Hf", 0.7629, 0.2087, 0.8266], ["O", 0.5112, 0.4305, 0.8629], ["Hf", 0.6412, 0.4099, 0.7761], ["O", 0.0523, 0.6156, 0.7965], ["Sc", 0.2393, 0.5861, 0.7208], ["O", 0.3198, 0.9886, 0.9132], ["O", 0.4313, 0.8833, 0.8666], ["Hf", 0.1692, 0.3988, 0.8266], ["Sc", 0.6657, 0.4927, 0.6623], ["Hf", 0.468, 0.1547, 0.6682], ["O", 0.0165, 0.1566, 0.6875], ["Sc", 0.5414, 0.858, 0.8276], ["O", 0.1673, 0.3616, 0.9629], ["Hf", 0.0318, 0.242, 0.9354], ["O", 0.7954, 0.9881, 0.9114], ["O", 0.7884, 0.7906, 0.8561], ["O", 0.2005, 0.2457, 0.8063], ["O", 0.3738, 0.5142, 0.9103], ["O", 0.7583, 0.5467, 0.8493], ["O", 0.3022, 0.1285, 0.6413], ["Sc", 0.7345, 0.6767, 0.7183], ["O", 0.1689, 0.6908, 0.6926], ["O", 0.8336, 0.5871, 0.6954], ["O", 0.1656, 0.832, 0.959], ["O", 0.8225, 0.5079, 0.7529], ["Hf", 0.8146, 0.9879, 0.6651], ["O", 0.6509, 0.3275, 0.9603], ["O", 0.6219, 0.3128, 0.6407], ["O", 0.2052, 0.364, 0.6402], ["O", 0.3246, 0.1937, 0.6937], ["O", 0.7238, 0.0233, 0.8582], ["Hf", 0.3461, 0.8238, 0.6659], ["Hf", 0.6157, 0.6028, 0.8379], ["O", 0.6606, 0.8156, 0.9626], ["Hf", 0.9039, 0.198, 0.7238], ["O", 0.7952, 0.2606, 0.7453], ["O", 0.7489, 0.3409, 0.7999], ["Hf", 0.4956, 0.1592, 0.936], ["Hf", 0.3412, 0.3259, 0.8889], ["O", 0.7054, 0.8176, 0.7486], ["O", 0.8443, 0.6474, 0.6413], ["O", 0.5061, 0.2679, 0.7523], ["Sc", 0.8753, 0.6954, 0.8787], ["Sc", 0.5952, 0.8499, 0.7175], ["O", 0.01, 0.5025, 0.6428], ["Hf", 0.0354, 0.3536, 0.6617], ["O", 0.8448, 0.3483, 0.8607], ["Hf", 0.014, 0.7017, 0.6694], ["O", 0.8687, 0.1737, 0.9611], ["Hf", 0.1359, 0.0725, 0.8283], ["Hf", 0.6799, 0.5043, 0.9361], ["O", 0.3255, 0.1425, 0.9596], ["Hf", 0.3407, 0.6307, 0.8812], ["Sc", 0.6567, 0.3602, 0.8703], ["O", 0.4191, 0.9872, 0.6921], ["O", 0.2617, 0.4166, 0.864], ["Sc", 0.4519, 0.3533, 0.7211], ["O", 0.1922, 0.6556, 0.9065], ["O", 0.9726, 0.1295, 0.7565], ["O", 0.5152, 0.5065, 0.6382], ["O", 0.8701, 0.1814, 0.6422], ["O", 0.2191, 0.4561, 0.6894], ["O", 0.6035, 0.544, 0.7479], ["O", 0.6706, 0.8743, 0.6383], ["Hf", 0.8693, 0.9789, 0.8722], ["O", 0.1644, 0.5637, 0.8513], ["O", 0.1694, 0.1875, 0.916], ["Sc", 0.1595, 0.0111, 0.9318], ["O", 0.4189, 0.7035, 0.7445], ["O", 0.0609, 0.8884, 0.6852], ["O", 0.6036, 0.3223, 0.6945], ["O", 0.9974, 0.9903, 0.9598], ["O", 0.3528, 0.6716, 0.6383], ["O", 0.2916, 0.5052, 0.7949], ["Sc", 0.1652, 0.3141, 0.7665], ["Sc", 0.7836, 0.3921, 0.7165], ["O", 0.2933, 0.1559, 0.8644], ["O", 0.7378, 0.046, 0.7023], ["O", 0.6087, 0.7435, 0.8036], ["O", 0.3409, 0.6841, 0.9625], ["O", 0.5423, 0.5337, 0.6924], ["O", 0.8253, 0.5135, 0.9041], ["O", 0.4705, 0.7905, 0.914], ["O", 0.5043, 0.6897, 0.8555], ["O", 0.4356, 0.7262, 0.6891], ["O", 0.2172, 0.9395, 0.8313], ["Hf", 0.304, 0.8079, 0.9346], ["O", 0.0391, 0.6939, 0.8647], ["Sc", 0.4852, 0.6484, 0.9409], ["Sc", 0.6035, 0.9783, 0.8939], ["Hf", 0.3929, 0.5475, 0.6644], ["O", 0.3341, 0.4113, 0.7447], ["O", 0.5984, 0.1492, 0.9019], ["O", 0.4742, 0.0002, 0.6403], ["Sc", 0.8158, 0.9538, 0.7826], ["Hf", 0.4838, 0.606, 0.7716], ["O", 0.9756, 0.3164, 0.8101], ["Hf", 0.9967, 0.5019, 0.8841], ["O", 0.0842, 0.4251, 0.7472], ["O", 0.7373, 0.8187, 0.6926], ["O", 0.5283, 0.5092, 0.9619], ["O", 0.1768, 0.8069, 0.6409]]}, "structure_after_r2scan": {"lattice_angstrom": [[9.567, 5.524, 0.0], [-9.567, 5.524, 0.0], [0.0, 0.0, 46.706]], "sites_fractional": [["Ga", 0.9984, 0.5, 0.6023], ["Ga", 0.1678, 0.8317, 0.6014], ["Ga", 0.9959, 0.998, 0.6011], ["Ga", 0.1719, 0.3366, 0.6005], ["Ga", 0.3328, 0.6667, 0.5987], ["Ga", 0.3269, 0.1614, 0.6013], ["Ga", 0.5012, 0.5003, 0.5984], ["Ga", 0.6639, 0.834, 0.6], ["Ga", 0.4984, 0.9995, 0.601], ["Ga", 0.6599, 0.3297, 0.6016], ["Ga", 0.8333, 0.665, 0.6017], ["Ga", 0.835, 0.1651, 0.6024], ["N", 0.1634, 0.6642, 0.5869], ["N", 0.3309, 0.9984, 0.5869], ["N", 0.1633, 0.1653, 0.5877], ["N", 0.3346, 0.5012, 0.5857], ["N", 0.4987, 0.8348, 0.5862], ["N", 0.4932, 0.3282, 0.5866], ["N", 0.6702, 0.6694, 0.5868], ["N", 0.833, 0.0006, 0.5867], ["N", 0.6683, 0.1662, 0.5884], ["N", 0.8301, 0.4961, 0.5879], ["N", 0.0006, 0.8327, 0.5882], ["N", 0.0011, 0.3341, 0.5882], ["Ga", 0.1656, 0.6662, 0.5453], ["Ga", 0.3329, 0.9997, 0.5454], ["Ga", 0.1664, 0.1665, 0.5456], ["Ga", 0.3333, 0.5, 0.5446], ["Ga", 0.5001, 0.8341, 0.5449], ["Ga", 0.4989, 0.332, 0.5451], ["Ga", 0.668, 0.6677, 0.5452], ["Ga", 0.8336, 0.0007, 0.5453], ["Ga", 0.6673, 0.1667, 0.546], ["Ga", 0.833, 0.4993, 0.5459], ["Ga", 0.0002, 0.8332, 0.5458], ["Ga", 0.9999, 0.3336, 0.546], ["N", 0.0, 0.5, 0.5314], ["N", 0.1667, 0.8333, 0.5314], ["N", 0.0, 0.0, 0.5314], ["N", 0.1667, 0.3333, 0.5314], ["N", 0.3333, 0.6667, 0.5314], ["N", 0.3333, 0.1667, 0.5314], ["N", 0.5, 0.5, 0.5314], ["N", 0.6667, 0.8333, 0.5314], ["N", 0.5, 0.0, 0.5314], ["N", 0.6667, 0.3333, 0.5314], ["N", 0.8333, 0.6667, 0.5314], ["N", 0.8333, 0.1667, 0.5314], ["Ga", 0.0, 0.5, 0.4895], ["Ga", 0.1667, 0.8333, 0.4895], ["Ga", 0.0, 0.0, 0.4895], ["Ga", 0.1667, 0.3333, 0.4895], ["Ga", 0.3333, 0.6667, 0.4895], ["Ga", 0.3333, 0.1667, 0.4895], ["Ga", 0.5, 0.5, 0.4895], ["Ga", 0.6667, 0.8333, 0.4895], ["Ga", 0.5, 0.0, 0.4895], ["Ga", 0.6667, 0.3333, 0.4895], ["Ga", 0.8333, 0.6667, 0.4895], ["Ga", 0.8333, 0.1667, 0.4895], ["N", 0.1667, 0.6667, 0.4758], ["N", 0.3333, 1.0, 0.4758], ["N", 0.1667, 0.1667, 0.4758], ["N", 0.3333, 0.5, 0.4758], ["N", 0.5, 0.8333, 0.4758], ["N", 0.5, 0.3333, 0.4758], ["N", 0.6667, 0.6667, 0.4758], ["N", 0.8333, 1.0, 0.4758], ["N", 0.6667, 0.1667, 0.4758], ["N", 0.8333, 0.5, 0.4758], ["N", 0.0, 0.8333, 0.4758], ["N", 1.0, 0.3333, 0.4758], ["Ga", 0.1667, 0.6667, 0.4339], ["Ga", 0.3333, 1.0, 0.4339], ["Ga", 0.1667, 0.1667, 0.4339], ["Ga", 0.3333, 0.5, 0.4339], ["Ga", 0.5, 0.8333, 0.4339], ["Ga", 0.5, 0.3333, 0.4339], ["Ga", 0.6667, 0.6667, 0.4339], ["Ga", 0.8333, 1.0, 0.4339], ["Ga", 0.6667, 0.1667, 0.4339], ["Ga", 0.8333, 0.5, 0.4339], ["Ga", 0.0, 0.8333, 0.4339], ["Ga", 1.0, 0.3333, 0.4339], ["N", 0.0, 0.5, 0.4202], ["N", 0.1667, 0.8333, 0.4202], ["N", 0.0, 0.0, 0.4202], ["N", 0.1667, 0.3333, 0.4202], ["N", 0.3333, 0.6667, 0.4202], ["N", 0.3333, 0.1667, 0.4202], ["N", 0.5, 0.5, 0.4202], ["N", 0.6667, 0.8333, 0.4202], ["N", 0.5, 0.0, 0.4202], ["N", 0.6667, 0.3333, 0.4202], ["N", 0.8333, 0.6667, 0.4202], ["N", 0.8333, 0.1667, 0.4202], ["Ga", 0.0, 0.5, 0.3783], ["Ga", 0.1667, 0.8333, 0.3783], ["Ga", 0.0, 0.0, 0.3783], ["Ga", 0.1667, 0.3333, 0.3783], ["Ga", 0.3333, 0.6667, 0.3783], ["Ga", 0.3333, 0.1667, 0.3783], ["Ga", 0.5, 0.5, 0.3783], ["Ga", 0.6667, 0.8333, 0.3783], ["Ga", 0.5, 0.0, 0.3783], ["Ga", 0.6667, 0.3333, 0.3783], ["Ga", 0.8333, 0.6667, 0.3783], ["Ga", 0.8333, 0.1667, 0.3783], ["N", 0.1667, 0.6667, 0.3646], ["N", 0.3333, 1.0, 0.3646], ["N", 0.1667, 0.1667, 0.3646], ["N", 0.3333, 0.5, 0.3646], ["N", 0.5, 0.8333, 0.3646], ["N", 0.5, 0.3333, 0.3646], ["N", 0.6667, 0.6667, 0.3646], ["N", 0.8333, 1.0, 0.3646], ["N", 0.6667, 0.1667, 0.3646], ["N", 0.8333, 0.5, 0.3646], ["N", 0.0, 0.8333, 0.3646], ["N", 1.0, 0.3333, 0.3646], ["H", 0.3333, 1.0, 0.3428], ["H", 0.1667, 0.1667, 0.3428], ["H", 0.3333, 0.5, 0.3428], ["H", 0.5, 0.8333, 0.3428], ["H", 0.6667, 0.6667, 0.3428], ["H", 0.6667, 0.1667, 0.3428], ["H", 0.8333, 0.5, 0.3428], ["H", 0.0, 0.8333, 0.3428], ["H", 1.0, 0.3333, 0.3428], ["Ga", 0.0008, 0.4994, 0.0068], ["Ga", 0.1666, 0.8364, 0.9981], ["Ga", 0.0012, 0.0025, 0.9995], ["Ga", 0.1704, 0.3389, 0.0002], ["Ga", 0.335, 0.6681, 0.0007], ["Ga", 0.3327, 0.1655, 0.9983], ["Ga", 0.5046, 0.5006, 0.0004], ["Ga", 0.6678, 0.8343, 0.001], ["Ga", 0.4991, 0.9981, 0.9985], ["Ga", 0.6656, 0.3306, 0.9995], ["Ga", 0.8356, 0.6721, 0.9993], ["Ga", 0.8362, 0.1664, 0.9981], ["N", 0.167, 0.6691, 0.0134], ["N", 0.3334, 0.9995, 0.0132], ["N", 0.1682, 0.169, 0.0128], ["N", 0.3385, 0.5034, 0.0139], ["N", 0.5016, 0.8358, 0.014], ["N", 0.4996, 0.3311, 0.0134], ["N", 0.6696, 0.668, 0.0145], ["N", 0.8354, 0.0012, 0.0137], ["N", 0.6682, 0.1655, 0.0124], ["N", 0.8327, 0.501, 0.0128], ["N", 0.0023, 0.8358, 0.0132], ["N", 0.0002, 0.3332, 0.0147], ["Ga", 0.1685, 0.6692, 0.056], ["Ga", 0.3337, 0.0003, 0.0548], ["Ga", 0.1672, 0.1666, 0.0549], ["Ga", 0.3344, 0.5005, 0.0555], ["Ga", 0.5009, 0.8347, 0.0555], ["Ga", 0.4991, 0.3325, 0.0552], ["Ga", 0.6669, 0.667, 0.0557], ["Ga", 0.8338, 0.0002, 0.0553], ["Ga", 0.6667, 0.1658, 0.0547], ["Ga", 0.8313, 0.5002, 0.0559], ["Ga", 0.0006, 0.834, 0.0551], ["Ga", 0.9997, 0.3312, 0.0564], ["N", 0.0, 0.5, 0.0693], ["N", 0.1667, 0.8333, 0.0693], ["N", 0.0, 0.0, 0.0693], ["N", 0.1667, 0.3333, 0.0693], ["N", 0.3333, 0.6667, 0.0693], ["N", 0.3333, 0.1667, 0.0693], ["N", 0.5, 0.5, 0.0693], ["N", 0.6667, 0.8333, 0.0693], ["N", 0.5, 0.0, 0.0693], ["N", 0.6667, 0.3333, 0.0693], ["N", 0.8333, 0.6667, 0.0693], ["N", 0.8333, 0.1667, 0.0693], ["Ga", 0.0, 0.5, 0.1112], ["Ga", 0.1667, 0.8333, 0.1112], ["Ga", 0.0, 0.0, 0.1112], ["Ga", 0.1667, 0.3333, 0.1112], ["Ga", 0.3333, 0.6667, 0.1112], ["Ga", 0.3333, 0.1667, 0.1112], ["Ga", 0.5, 0.5, 0.1112], ["Ga", 0.6667, 0.8333, 0.1112], ["Ga", 0.5, 0.0, 0.1112], ["Ga", 0.6667, 0.3333, 0.1112], ["Ga", 0.8333, 0.6667, 0.1112], ["Ga", 0.8333, 0.1667, 0.1112], ["N", 0.1667, 0.6667, 0.1249], ["N", 0.3333, 1.0, 0.1249], ["N", 0.1667, 0.1667, 0.1249], ["N", 0.3333, 0.5, 0.1249], ["N", 0.5, 0.8333, 0.1249], ["N", 0.5, 0.3333, 0.1249], ["N", 0.6667, 0.6667, 0.1249], ["N", 0.8333, 1.0, 0.1249], ["N", 0.6667, 0.1667, 0.1249], ["N", 0.8333, 0.5, 0.1249], ["N", 0.0, 0.8333, 0.1249], ["N", 1.0, 0.3333, 0.1249], ["Ga", 0.1667, 0.6667, 0.1668], ["Ga", 0.3333, 1.0, 0.1668], ["Ga", 0.1667, 0.1667, 0.1668], ["Ga", 0.3333, 0.5, 0.1668], ["Ga", 0.5, 0.8333, 0.1668], ["Ga", 0.5, 0.3333, 0.1668], ["Ga", 0.6667, 0.6667, 0.1668], ["Ga", 0.8333, 1.0, 0.1668], ["Ga", 0.6667, 0.1667, 0.1668], ["Ga", 0.8333, 0.5, 0.1668], ["Ga", 0.0, 0.8333, 0.1668], ["Ga", 1.0, 0.3333, 0.1668], ["N", 0.0, 0.5, 0.1805], ["N", 0.1667, 0.8333, 0.1805], ["N", 0.0, 0.0, 0.1805], ["N", 0.1667, 0.3333, 0.1805], ["N", 0.3333, 0.6667, 0.1805], ["N", 0.3333, 0.1667, 0.1805], ["N", 0.5, 0.5, 0.1805], ["N", 0.6667, 0.8333, 0.1805], ["N", 0.5, 0.0, 0.1805], ["N", 0.6667, 0.3333, 0.1805], ["N", 0.8333, 0.6667, 0.1805], ["N", 0.8333, 0.1667, 0.1805], ["Ga", 0.0, 0.5, 0.2224], ["Ga", 0.1667, 0.8333, 0.2224], ["Ga", 0.0, 0.0, 0.2224], ["Ga", 0.1667, 0.3333, 0.2224], ["Ga", 0.3333, 0.6667, 0.2224], ["Ga", 0.3333, 0.1667, 0.2224], ["Ga", 0.5, 0.5, 0.2224], ["Ga", 0.6667, 0.8333, 0.2224], ["Ga", 0.5, 0.0, 0.2224], ["Ga", 0.6667, 0.3333, 0.2224], ["Ga", 0.8333, 0.6667, 0.2224], ["Ga", 0.8333, 0.1667, 0.2224], ["N", 0.1667, 0.6667, 0.2361], ["N", 0.3333, 1.0, 0.2361], ["N", 0.1667, 0.1667, 0.2361], ["N", 0.3333, 0.5, 0.2361], ["N", 0.5, 0.8333, 0.2361], ["N", 0.5, 0.3333, 0.2361], ["N", 0.6667, 0.6667, 0.2361], ["N", 0.8333, 1.0, 0.2361], ["N", 0.6667, 0.1667, 0.2361], ["N", 0.8333, 0.5, 0.2361], ["N", 0.0, 0.8333, 0.2361], ["N", 1.0, 0.3333, 0.2361], ["H", 0.3333, 1.0, 0.258], ["H", 0.1667, 0.1667, 0.258], ["H", 0.3333, 0.5, 0.258], ["H", 0.5, 0.8333, 0.258], ["H", 0.6667, 0.6667, 0.258], ["H", 0.6667, 0.1667, 0.258], ["H", 0.8333, 0.5, 0.258], ["H", 0.0, 0.8333, 0.258], ["H", 1.0, 0.3333, 0.258], ["O", 0.688, 0.6751, 0.915], ["Hf", 0.1733, 0.7363, 0.827], ["O", 0.3551, 0.785, 0.8106], ["O", 0.9535, 0.9651, 0.8152], ["O", 0.9826, 0.9942, 0.6412], ["O", 0.5456, 0.4851, 0.8024], ["O", 0.0515, 0.1665, 0.854], ["O", 0.8319, 0.6758, 0.9598], ["O", 0.521, 0.3404, 0.9124], ["O", 0.9769, 0.8924, 0.9034], ["O", 0.9017, 0.3344, 0.6958], ["O", 0.5767, 0.1934, 0.8433], ["Sc", 0.3919, 0.0476, 0.8619], ["Hf", 0.826, 0.8567, 0.9353], ["Sc", 0.9515, 0.4549, 0.7759], ["O", 0.7026, 0.0385, 0.8018], ["O", 0.0187, 0.3723, 0.9079], ["O", 0.485, 0.9985, 0.9586], ["Hf", 0.1366, 0.0739, 0.6731], ["Hf", 0.7615, 0.2189, 0.8246], ["O", 0.5159, 0.4382, 0.8632], ["Hf", 0.6591, 0.4386, 0.7754], ["O", 0.0489, 0.6337, 0.797], ["Sc", 0.2428, 0.599, 0.72], ["O", 0.3218, 0.9936, 0.9125], ["O", 0.4369, 0.8925, 0.8643], ["Hf", 0.1533, 0.377, 0.8297], ["Sc", 0.655, 0.4987, 0.6638], ["Hf", 0.4625, 0.1559, 0.6671], ["O", 0.007, 0.1456, 0.6885], ["Sc", 0.539, 0.8616, 0.8256], ["O", 0.1667, 0.3664, 0.9624], ["Hf", 0.0324, 0.2467, 0.9348], ["O", 0.8035, 0.9943, 0.9083], ["O", 0.7842, 0.7978, 0.8572], ["O", 0.1994, 0.2398, 0.805], ["O", 0.3793, 0.5209, 0.9106], ["O", 0.7624, 0.5586, 0.8479], ["O", 0.295, 0.1281, 0.6413], ["Sc", 0.7923, 0.7025, 0.7271], ["O", 0.164, 0.692, 0.6924], ["O", 0.8295, 0.5796, 0.6957], ["O", 0.1685, 0.8359, 0.9586], ["O", 0.8383, 0.5393, 0.7518], ["Hf", 0.8106, 0.9682, 0.6659], ["O", 0.6557, 0.3326, 0.9597], ["O", 0.6157, 0.3193, 0.6398], ["O", 0.1964, 0.3622, 0.6402], ["O", 0.3165, 0.1888, 0.6945], ["O", 0.7321, 0.0371, 0.8561], ["Hf", 0.3416, 0.8247, 0.666], ["Hf", 0.6161, 0.6113, 0.838], ["O", 0.6682, 0.8252, 0.9616], ["Hf", 0.8841, 0.1794, 0.7232], ["O", 0.8077, 0.2716, 0.7466], ["O", 0.7554, 0.3582, 0.7986], ["Hf", 0.4998, 0.1632, 0.9356], ["Hf", 0.3474, 0.3346, 0.89], ["O", 0.7628, 0.8515, 0.7484], ["O", 0.8394, 0.6471, 0.6411], ["O", 0.5623, 0.3019, 0.747], ["Sc", 0.8773, 0.7042, 0.8785], ["Sc", 0.6018, 0.8172, 0.7178], ["O", 0.0026, 0.4962, 0.6428], ["Hf", 0.0222, 0.3462, 0.6626], ["O", 0.8493, 0.3584, 0.8591], ["Hf", 0.0049, 0.6967, 0.6698], ["O", 0.8677, 0.1751, 0.9603], ["Hf", 0.1479, 0.0802, 0.8293], ["Hf", 0.6836, 0.5103, 0.9358], ["O", 0.3299, 0.1481, 0.9589], ["Hf", 0.3408, 0.6317, 0.8807], ["Sc", 0.6622, 0.3726, 0.8691], ["O", 0.405, 0.989, 0.6911], ["O", 0.2735, 0.4274, 0.8643], ["Sc", 0.4486, 0.3528, 0.7199], ["O", 0.1957, 0.6623, 0.9057], ["O", 0.9734, 0.1399, 0.7571], ["O", 0.5109, 0.5156, 0.6373], ["O", 0.8661, 0.1689, 0.6423], ["O", 0.2013, 0.4542, 0.6899], ["O", 0.6147, 0.5722, 0.7478], ["O", 0.6699, 0.8632, 0.6385], ["Hf", 0.8785, 0.9959, 0.868], ["O", 0.1594, 0.5594, 0.8511], ["O", 0.1707, 0.1934, 0.9156], ["Sc", 0.1615, 0.0157, 0.931], ["O", 0.4309, 0.6976, 0.745], ["O", 0.0466, 0.8804, 0.6873], ["O", 0.5962, 0.3238, 0.6925], ["O", 0.9997, 0.9946, 0.9592], ["O", 0.3452, 0.6731, 0.638], ["O", 0.2772, 0.4937, 0.7978], ["Sc", 0.1572, 0.3215, 0.7676], ["Sc", 0.7649, 0.3841, 0.7182], ["O", 0.2926, 0.1624, 0.8647], ["O", 0.724, 0.0191, 0.7024], ["O", 0.6065, 0.7432, 0.8028], ["O", 0.3451, 0.6903, 0.9619], ["O", 0.5011, 0.5057, 0.6908], ["O", 0.8246, 0.5187, 0.9029], ["O", 0.4731, 0.7973, 0.9129], ["O", 0.5052, 0.6983, 0.8554], ["O", 0.4272, 0.7222, 0.6893], ["O", 0.2294, 0.9475, 0.8311], ["Hf", 0.3069, 0.8132, 0.934], ["O", 0.0415, 0.7011, 0.8646], ["Sc", 0.4916, 0.6582, 0.9404], ["Sc", 0.6095, 0.9808, 0.892], ["Hf", 0.3748, 0.5375, 0.6637], ["O", 0.3388, 0.3976, 0.7494], ["O", 0.5932, 0.145, 0.9006], ["O", 0.4726, 0.0006, 0.6399], ["Sc", 0.827, 0.9701, 0.7839], ["Hf", 0.4633, 0.5871, 0.7746], ["O", 0.9732, 0.3197, 0.8081], ["Hf", 0.9983, 0.5086, 0.8835], ["O", 0.1015, 0.4549, 0.7484], ["O", 0.7392, 0.7902, 0.693], ["O", 0.5311, 0.5153, 0.9613], ["O", 0.1695, 0.8079, 0.6412]]}, "definitions": "The barrier for holes is the channel's valence edge less the insulator's, and that for electrons is the insulator's conduction edge less the channel's. By our own rule, the glass's valence edge passes over one filled level for every 20 anions, which in oxides usually puts it 0.2 to 0.7 eV under the highest, and with nitrogen can put it further. Its conduction edge passes over up to as many empty levels that are spread over fewer than ten atoms.", "notes_on_the_results": {"known_limit": "Against 12 measured cases on GaN and SiC, ten of this method's conduction edges were within about 0.8 eV, as often high as low. MgO's was about 3 eV too low, and that of an oxide of Al and Ti 1.5 eV too high. So a change in the barrier for electrons between insulators was no better than predicting none. "}, "run_times": ["r²SCAN and HSE06 on the channel's crystal (4 atoms): 11 s on 16 vCPUs (Intel Xeon).", "melt, quench and vibrations of the glass with PET-MAD, 6 runs (98 atoms): 1,134 to 1,281 s each on 4 vCPUs (Intel Xeon).", "r²SCAN relaxation of the glass in the DFT code, 6 runs (98 atoms): 154 to 332 s each on 16 vCPUs (AMD EPYC, Intel Xeon).", "levels of the glass in the DFT code, once with HSE06 and twice with dielectric-dependent PBE0, 6 runs (98 atoms): 350 to 711 s each on 16 vCPUs (AMD EPYC, Intel Xeon).", "melt and quench of the insulator on the channel with PET-MAD, 10 runs (289 atoms): 847 to 1,602 s each on 16 vCPUs (AMD EPYC, Intel Xeon).", "r²SCAN relaxation of the stack in the DFT code, 10 runs (379 atoms): 498 to 1,521 s each on 16 vCPUs (AMD EPYC)."]}